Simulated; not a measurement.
{"formula": "LaCu2O4", "space_group": "C2/c", "property": "relaxed structure and formation energy", "method": {"name": "r²SCAN", "program": "dft", "known_error": "On oxides and halides in our tests, it missed measured formation enthalpies by 0.07 eV per atom and volumes by 1% on average. Its competing phases and elements may have used any of our builds. Put on one zero, their energies agreed within 0.13 meV per atom in nine of ten, but about one magnetic run in fifty ended in another state."}, "notes": ["A learned potential took the relaxation's first steps, and DFT finished it. No distortion of lower symmetry was looked for, except any that an order of spins or orbitals brings, so the crystal may be unstable against one.", "The hull is built from a list of measured and predicted phases of these elements, in the same method. Most of those were relaxed by a learned potential and then loosely by DFT, which in a few left the potential's cell as it was.", "In our tests the cohesive energies of 22 transition metals missed by 0.4 eV per atom on average, and a compound carries its elements' errors in proportion.", "A label such as Cu1 counts that element's sites, in the structure's order.", "The formation energy is relative to double hcp La, fcc Cu and O₂ molecules.", "The relaxed crystal is itself among the listed phases, one from the Materials Project.", "r²SCAN can choose the wrong magnetic order, or give one to a crystal that really has none."], "caution": "Some of these results are doubtful; see the notes after them.", "structure": {"cell": {"a": 8.201, "b": 9.746, "c": 5.843, "beta": 133.87}, "sites": [["La", "4e", 0, 0.3754, 0.25], ["Cu", "4a", 0, 0, 0], ["Cu", "4c", 0.25, 0.25, 0], ["O", "8f", 0.1504, 0.1757, 0.1761], ["O", "8f", 0.2261, 0.4221, 0.1117]], "relaxed_in": "r²SCAN", "before_relaxation": {"source": "a calculated one from the Materials Project", "space_group": "C2/c", "cell": {"a": 8.218, "b": 9.749, "c": 5.83, "beta": 134.04}, "sites": [["La", "4e", 0, 0.3754, 0.25], ["Cu", "4a", 0, 0, 0], ["Cu", "4c", 0.25, 0.25, 0], ["O", "8f", 0.1484, 0.1757, 0.1746], ["O", "8f", 0.2248, 0.4224, 0.1107]]}}, "values": {"formation_energy_eV_per_atom": -1.852, "energy_above_hull_meV_per_atom": 0, "cohesive_energy_eV_per_atom": 5.15, "band_gap_eV": 0.4, "gap_is_direct": false, "least_direct_gap_eV": 0.48, "density_g_per_cm3": 6.51, "volume_Å3_per_atom": 12.02, "magnetic_order": "antiferromagnetic", "kind_of_order_is_decided_in_this_method": false, "net_moment_μB_per_formula_unit": 0.0, "dimensions_of_bonding": 3, "is_polar": false, "nearest_neighbours_Å": {"Cu–O": 1.85, "La–O": 2.5}, "neighbours": {"La": "8 O (2 at 2.50, 4 at 2.52 and 2 at 2.53 Å)", "Cu1": "4 O (2 at 1.93 and 2 at 1.94 Å) and 2 Cu at 2.92 Å [CuO₄ square, angles 86 to 94°]", "Cu2": "4 O (2 at 1.85 and 2 at 1.86 Å) [CuO₄ square]", "O1": "2 Cu at 1.85 and 1.94 Å (115° apart) and 2 La at 2.50 and 2.53 Å", "O2": "2 Cu at 1.86 and 1.93 Å (117° apart) and 2 La at 2.52 Å"}, "shortest_distances_of_other_pairs_Å": {"La–Cu": 3.46, "La–La": 3.8}, "lowest_mixture_of_other_formulas": [{"formula": "LaCuO3", "space_group": "R-3c", "share_of_atoms": 0.714, "formation_energy_eV_per_atom": -2.266, "structure_is_from": "the Materials Project"}, {"formula": "CuO", "space_group": "C2/c", "share_of_atoms": 0.286, "formation_energy_eV_per_atom": -0.771, "structure_is_from": "the Materials Project"}], "energy_above_that_mixture_meV_per_atom": -13}, "notes_on_the_results": {"notes": ["Through its 8 O, La shares edges with 4 La and 4 Cu, and corners with 8 Cu. Through its 4 O, each Cu shares edges with 2 La, and corners with 4 La and 4 Cu (Cu–O–Cu 115 to 117°).", "Another structure of this formula, one built by analogy with a form of PrCu₂O₄, in space group I4_1/a, is level with the crystal, and has nearly the same volume.", "The magnetic order is undecided, since the lowest states are too close to rank with confidence.", "The band gap is indirect, from the zone-boundary point k = (0.5, 0.5, −0.5) to the zone-boundary point k = (0, 1, 0). The least direct gap lies at the zone-boundary point k = (0, 1, 0). Here k is in the reciprocal axes of the conventional cell.", "Without a U, the gap in r²SCAN of a compound with moments on an open d shell can be several times too narrow."]}, "run_times": {"relaxation_and_ground_state": ["The learned potential PET-MAD, first guess at the structure, which DFT may not use (14 atoms): 12 s on 4 vCPUs (AMD EPYC).", "r²SCAN single point, 17 runs: from 11 s (14 atoms, 5×5×5 k-mesh, spin-polarised, light settings) to 3.8 min (14 atoms, 540 k-points, spin-polarised) on 4 vCPUs, summing to 14 min.", "r²SCAN single point, 3 runs (spin-polarised, light settings): from 11 s (14 atoms, 160 k-points) to 42 s (56 atoms, 40 k-points) on 16 vCPUs (AMD EPYC), summing to 89 s.", "r²SCAN single point (14 atoms, 252 k-points, spin-polarised): 3 s on one H100 GPU.", "r²SCAN relaxation, 2 runs (14 atoms, 252 k-points, spin-polarised): 23 s (7 steps) and 26 s (6 steps) on 16 vCPUs (AMD EPYC).", "r²SCAN single point with band energies, 3 runs (14 atoms, 252 k-points, spin-polarised): from 19 s (bands at 67 k-points) to 34 s (bands at 423 k-points) on 16 vCPUs (AMD EPYC), summing to 72 s.", "Together these used 1.9 vCPU-hours and 3 s of an H100."]}}